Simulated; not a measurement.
{"formula": "Mg14HfZn", "space_group": "Amm2", "property": "Bader charges", "method": {"name": "r²SCAN, with Bader's analysis of an all-electron density by linearised augmented plane waves (LAPW), on the structure that was relaxed by PAW", "program": "The DFT code, after a first analysis in the DFT code", "known_error": "LAPW is used since a first analysis by PAW showed a very flat density between the atoms. There a small change of the density can create, remove or multiply the electrons outside the atoms, and the DFT code warns that even a small error or strain can change an atom's charge by over 1 e. We give no figure for LAPW's own error, and these values are for one functional, one volume and one k-mesh, and for its default basis. A larger basis can still change or remove a faint maximum."}, "notes": ["Sites are numbered by element in the order of the structure's list, and are given only where an element's atoms differ by 0.05 e or more.", "A Bader charge is not an oxidation state: in a salt it's usually smaller, and in an alloy it also counts how the atoms share the space.", "Our own script averages the atoms' charges, and gives any maximum of the density on a bond between two like atoms of a non-metal or metalloid to those atoms.", "Electrons between the atoms, as in an electride, count as an atom's unless the density has a maximum there.", "The values leave out spin–orbit coupling."], "caution": "The crystal's structure or ground state is in some doubt; see the notes after the results.", "values": {"mean_charges_e": {"Mg": 0.5, "Hf": -4.86, "Zn": -2.1}, "charges_of_unlike_sites_e": {"Mg1": -0.22, "Mg2": -1.63, "Mg3": 0.42, "Mg4": 0.75, "Mg5": 0.21, "Mg6": 1.07, "Mg7": 0.98}, "mean_basin_volumes_Å3": {"Mg": 17.1, "Hf": 70.9, "Zn": 36.0}}, "structure": {"cell": {"a": 10.072, "b": 6.206, "c": 11.086}, "sites": [["Mg", "2a", 0, 0, 0.0009], ["Mg", "2a", 0, 0, 0.5], ["Mg", "4c", 0.2493, 0, 0.6627], ["Mg", "4c", 0.2655, 0, 0.1576], ["Mg", "4d", 0, 0.2465, 0.2503], ["Mg", "4e", 0.5, 0.2441, 0.758], ["Mg", "8f", 0.2559, 0.2474, 0.4161], ["Hf", "2b", 0.5, 0, 0.5081], ["Zn", "2b", 0.5, 0, 0.9938]], "relaxed_in": "r²SCAN", "starting_structure": "a calculated one from the Alexandria database"}, "ground_state": {"method": "r²SCAN", "program": "dft", "energy_above_hull_meV_per_atom": 66, "magnetic_order": "none"}, "notes_on_the_results": {"notes": ["LAPW finds no maxima of the density that belong to no atom, but a small change of the density could create some.", "A run by PAW on the same build, with a cutoff of 700 eV, has no electrons outside the atoms, and the same charges within 0.05 e.", "The remaining notes are on the crystal's structure and ground state.", "Learned potentials relaxed some other structures of this formula and put them higher, and DFT didn't calculate them, so one may still be lower."]}, "run_times": {"this_property": ["r²SCAN single point with Bader charges (16 atoms, 648 k-points): 1.7 min on 16 vCPUs (Intel Xeon).", "r²SCAN all-electron LAPW single point with Bader charges (16 atoms, 648 k-points): 13 min on 4 vCPUs (Intel Xeon).", "r²SCAN single point with Bader charges (16 atoms, 648 k-points, 700 eV cutoff): 2.5 min on 4 vCPUs (Intel Xeon).", "Together these used 89 vCPU-minutes."]}}